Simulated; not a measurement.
{"formula": "LaOCl", "space_group": "P4/nmm", "property": "relaxed structure and ground state", "method": {"name": "r²SCAN", "program": "dft", "in_general": "The crystal is relaxed with density functional theory in a plane-wave PAW code, using r²SCAN, a meta-GGA functional, with spin. DFT starts from a learned potential's guess (PET-MAD or PET-OMat) where that lies near the starting structure, and from the starting structure too where the guess goes far. A few collinear magnetic orders are tried wherever a moment survives, and the relaxation keeps the starting symmetry unless such an order lowers it. All this is at 0 K, for perfectly ordered crystals, without zero-point energy, spin–orbit coupling, a Hubbard U or long-range dispersion forces."}, "values": {"volume_Å3_per_atom": 19.64, "density_g_per_cm3": 5.36, "formation_energy_eV_per_atom": -3.51, "cohesive_energy_eV_per_atom": 6.2, "band_gap_eV": 4.56, "least_direct_gap_eV": 4.56, "magnetic_order": "none"}, "structure": {"origin_choice": 2, "cell": {"a": 4.119, "c": 6.947}, "sites": [["La", "2c", 0.25, 0.25, 0.1744], ["O", "2a", 0.75, 0.25, 0], ["Cl", "2c", 0.25, 0.25, 0.6317]], "relaxed_in": "r²SCAN", "starting_structure": "a measured one from the Crystallography Open Database", "before_relaxation": {"space_group": "P4/nmm", "origin_choice": 2, "cell": {"a": 4.12, "c": 6.883}, "sites": [["La", "2c", 0.25, 0.25, 0.1756], ["O", "2a", 0.75, 0.25, 0], ["Cl", "2c", 0.25, 0.25, 0.6299]]}}, "measured": ["Measured at 293 K: a = 4.120 Å and c = 6.883 Å (Maslen et al., Acta Crystallographica B, 1996; COD 2101549). The relaxed volume is 0.9% larger. In the measured cell, the relaxed fractional coordinates put every atom within 0.02 Å of its measured place."], "notes_on_the_results": {"notes": ["Relaxed LaOCl: space group P4/nmm, 6 atoms in the primitive cell, 19.64 Å³ per atom, 5.36 g/cm³", "Neighbours: La has 4 O at 2.39 Å and 5 Cl (1 at 3.18 and 4 at 3.21 Å) [1 more Cl at 3.77 Å]. O has 4 La at 2.39 Å. Cl has 5 La (1 at 3.18 and 4 at 3.21 Å). The shortest La–La distance is 3.79 Å.", "Formation energy: −3.510 eV per atom, from double hcp La (space group P6_3/mmc), O₂ molecules and Cl₂ molecules.", "Magnetism: no moments survive from a start with parallel spins.", "Band gap (r²SCAN): 4.56 eV, direct, at Γ. The valence bands are as high at a point near k = (0.24, 0, 0.5), to within 0.01 eV. Here k is in the reciprocal axes of the conventional cell."]}, "run_times": {"this_calculation": ["r²SCAN single point, 2 runs (6 atoms): 6 s (72 k-points, spin-polarised) and 6 s (384 k-points) on 4 vCPUs (AMD EPYC).", "r²SCAN relaxation (6 atoms, 72 k-points, 6 steps): 10 s on 4 vCPUs (AMD EPYC).", "r²SCAN single point with band energies, 3 runs (6 atoms, 72 k-points): from 6 s (bands at 7 k-points) to 7 s (bands at 17 k-points) on 4 vCPUs (AMD EPYC), summing to 20 s.", "Together these used 2.8 vCPU-minutes."]}}